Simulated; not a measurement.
{"formula": "Na3Tm2BiTe6", "space_group": "C2/m", "property": "band gap", "method": {"name": "HSE06, without phonons or spin–orbit coupling, but for the values that name the coupling", "program": "Our DFT code (and our DFT code for the ground state's spin–orbit coupling)", "known_error": "In our tests on 56 compounds of Tl, Pb or Bi, HSE06 without spin–orbit coupling missed the measured gap by 0.5 eV on average, and was usually too wide."}, "notes": ["HSE06's band edges were sought on its k-mesh, at points where the ground state's bands lie at or near their edges, and where its own levels pointed to a narrower gap. So a place that symmetry doesn't fix is usually taken from those bands, and is only rough.", "Real 4f levels can lie within the gap, and absorb light below it.", "In our tests on 16 gaps under 4 eV, HSE06 with the coupling was 0.2 eV narrower than measured on average, and it can be 1 eV narrower in an ionic crystal.", "Coordinates of k are in the reciprocal axes of the conventional cell.", "The remaining notes are on the crystal's structure and ground state.", "Tm is calculated as trivalent, with its 4f electrons held in the core, so their moment and levels are left out. Its PAW file is pslibrary's, regenerated with an added f projector that was set by agreement with VASP.", "Tm's empty 4f level may really lie below the conduction band, and narrow the gap."], "values": {"band_gap_eV": 2.6, "gap_type": "indirect", "valence_top_at": "near k = (0.08, 0, −0.15)", "conduction_bottom_at": "zone-boundary point k = (0, 1, 0)", "least_direct_gap_eV": 2.77, "least_direct_gap_at": "zone-boundary point k = (0, 1, 0)", "band_gap_with_spin_orbit_eV": 1.83, "least_direct_gap_with_spin_orbit_eV": 1.84}, "structure": {"cell": {"a": 7.605, "b": 13.174, "c": 7.847, "beta": 108.85}, "sites": [["Na", "2a", 0, 0, 0], ["Na", "4g", 0, 0.3391, 0], ["Tm", "4h", 0, 0.1675, 0.5], ["Bi", "2d", 0, 0.5, 0.5], ["Te", "4i", 0.2366, 0, 0.7327], ["Te", "8j", 0.2487, 0.3298, 0.7347]], "relaxed_in": "r²SCAN+rVV10", "starting_structure": "a calculated one from the Alexandria database"}, "ground_state": {"method": "r²SCAN+rVV10", "program": "Our DFT code, and our DFT code for spin–orbit coupling", "energy_above_hull_meV_per_atom": 5, "band_gap_eV": 2.25, "band_gap_with_spin_orbit_eV": 1.48, "magnetic_order_without_4f_moments": "none"}, "notes_on_the_results": {"notes": ["The gap with spin–orbit coupling is HSE06's, less the 0.77 eV that the coupling takes from the gap in r²SCAN+rVV10 on this structure. That is only an estimate. The least direct gap with it is estimated in the same way. HSE06 itself wasn't run with the coupling, which the build that ran it can't add with 4f electrons in the core.", "The remaining notes are on the crystal's structure and ground state.", "The earlier builds can't add it with PAW files that hold 4f electrons in the core. The two runs' gaps are 1.46 eV with the coupling and 2.24 eV without it, and the gap that is given adds that change to the ground state's own."]}, "run_times": {"this_property": ["Our DFT code, HSE06 single point with band energies (12 atoms, 3×3×3 k-mesh, bands at 7 k-points): 96 s on 16 vCPUs (AMD EPYC)."]}}